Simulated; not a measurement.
{"formula": "Co2AgZn3", "space_group": "Cmmm", "property": "relaxed structure and formation energy", "method": {"name": "r²SCAN", "program": "dft", "known_error": "On magnetic metals in our tests, it missed measured formation enthalpies by 0.08 eV per atom and volumes by 2% on average. Its competing phases and elements may have used any of our builds. Put on one zero, their energies agreed within 0.13 meV per atom in nine of ten, but about one magnetic run in fifty ended in another state."}, "notes": ["A learned potential took the relaxation's first steps, and DFT finished it. No distortion of lower symmetry was looked for, except any that an order of spins or orbitals brings, so the crystal may be unstable against one.", "The hull is built from a list of measured and predicted phases of these elements, in the same method. Most of those were relaxed by a learned potential and then loosely by DFT, which in a few left the potential's cell as it was.", "In our tests the cohesive energies of 22 transition metals missed by 0.4 eV per atom on average, and a compound carries its elements' errors in proportion.", "The states at the Fermi level are averaged over about 0.1 eV.", "A label such as Zn1 counts that element's sites, in the structure's order.", "The formation energy is relative to ferromagnetic fcc Co (lower in r²SCAN than its usual form), fcc Ag and hcp Zn.", "Our list of phases has no other structure of this formula, so none was compared.", "r²SCAN puts the magnetic metals Cr, Fe and Co too low in energy beside many of their compounds, so one that has been made can seem unstable, most of all where that element is among its competing phases. In our tests, the formation energies of CoSb, Co₂P, Zr₂Co, HfCo₂, FeGe, FeSi and Cr₃Si lay about 0.1 to 0.2 eV per atom above measured ones, but those of Pt's alloys with Cr or Fe (CrPt₃, FePt, FePt₃ and Fe₃Pt) lay about as far below.", "r²SCAN can give a metal moments that are too large, or that the real one lacks, and can choose the wrong order."], "caution": "Some of these results are doubtful; see the notes after them.", "structure": {"cell": {"a": 3.848, "b": 11.674, "c": 3.552}, "sites": [["Co", "4i", 0, 0.3311, 0], ["Ag", "2a", 0, 0, 0], ["Zn", "2c", 0.5, 0, 0.5], ["Zn", "4j", 0, 0.1753, 0.5]], "relaxed_in": "r²SCAN", "before_relaxation": {"source": "a guess, made by putting other elements into a known structure and scaling its cell", "space_group": "Cmmm", "cell": {"a": 4.123, "b": 12.419, "c": 3.017}, "sites": [["Co", "4i", 0, 0.3396, 0], ["Ag", "2a", 0, 0, 0], ["Zn", "2c", 0.5, 0, 0.5], ["Zn", "4j", 0, 0.1769, 0.5]]}}, "values": {"formation_energy_eV_per_atom": 0.042, "energy_above_hull_meV_per_atom": 100, "cohesive_energy_eV_per_atom": 2.75, "band_gap_eV": 0.0, "states_at_fermi_level_per_eV_per_atom": 0.25, "unenhanced_sommerfeld_coefficient_mJ_per_K2_per_mol_of_atoms": 0.58, "density_g_per_cm3": 8.78, "volume_Å3_per_atom": 13.3, "magnetic_order": "ferromagnetic", "kind_of_order_is_decided_in_this_method": false, "net_moment_μB_per_formula_unit": 3.05, "dimensions_of_bonding": 3, "is_polar": false, "nearest_neighbours_Å": {"Co–Zn": 2.54, "Ag–Zn": 2.62}, "neighbours": {"Co": "8 Zn (2 at 2.54, 4 at 2.62 and 2 at 2.65 Å), 2 Co at 2.70 Å and 2 Ag at 2.75 Å [cuboctahedron]", "Ag": "8 Zn (4 at 2.62 and 4 at 2.71 Å) and 4 Co at 2.75 Å [cuboctahedron]", "Zn1": "4 Ag at 2.62 Å, 4 Co at 2.65 Å and 4 Zn at 2.81 Å [cuboctahedron]", "Zn2": "6 Co (2 at 2.54 and 4 at 2.62 Å), 4 Zn (2 at 2.60 and 2 at 2.81 Å) and 2 Ag at 2.71 Å [cuboctahedron]"}, "shortest_distances_of_other_pairs_Å": {"Ag–Ag": 3.55}, "lowest_mixture_of_other_formulas": [{"formula": "Co2Zn3", "space_group": "P4_132", "share_of_atoms": 0.833, "formation_energy_eV_per_atom": -0.069, "structure_is_from": "our own calculations"}, {"formula": "Ag", "share_of_atoms": 0.167}], "energy_above_that_mixture_meV_per_atom": 100}, "notes_on_the_results": {"notes": ["Opposed spins lay about as low or lower in the rougher runs, and that order may not have been relaxed in the structure by which parallel spins then gained, so the kind of order isn't decided.", "The crystal's relaxation moved far from the starting structure.", "The bands are those of the cell of 12 atoms that gives the energy. It is made of copies or near copies of a smaller one, of 6 atoms, but a fresh run in that ended 1.3 meV per atom higher, with no gap on its own k-mesh. Such a difference can come from another state of the electrons, from a slight distortion that is lost, or from the k-mesh.", "A further start on the same structure and k-points, with the DFT code's light search for a lower state, ended at the same energy, as far as two builds can be compared. That search tries few states, and is no full test of this one's stability, so there may be a lower one, with other bands."]}, "run_times": {"relaxation_and_ground_state": ["The learned potential PET-OMat, first guess at the structure, which DFT may not use (6 atoms): 11 s on 4 vCPUs (AMD EPYC).", "r²SCAN single point, 11 runs: from 9 s (6 atoms, 384 k-points, light settings) to 41 s (6 atoms, 1,080 k-points, spin-polarised) on 4 vCPUs (AMD EPYC), summing to 4.2 min.", "r²SCAN single point, 11 runs (spin-polarised): from 9 s (12 atoms, 192 k-points, light settings) to 42 s (12 atoms, 576 k-points) on 16 vCPUs (AMD EPYC), summing to 3.6 min.", "r²SCAN relaxation, 10 runs (spin-polarised): from 15 s (6 atoms, 480 k-points, 6 steps) to 1.7 min (12 atoms, 245 k-points, 15 steps) on 16 vCPUs (AMD EPYC), summing to 6.8 min.", "r²SCAN single point with band energies (12 atoms, 576 k-points, bands at 399 k-points, spin-polarised): 1.7 min on 16 vCPUs (Intel Xeon).", "r²SCAN single point with a light search for a lower state (12 atoms, 576 k-points, spin-polarised): 3.4 min on 16 vCPUs (Intel Xeon).", "Together these used 4.4 vCPU-hours."]}}